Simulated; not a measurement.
{"formula": "Cs3Tm3PuS8", "space_group": "R-3m", "property": "electric field gradients and quadrupole couplings", "method": {"name": "r²SCAN+rVV10", "program": "our DFT code", "known_error": "In our tests on 74 crystals, none a known magnet or with a U, 83 quadrupole couplings lay typically 10% from the measured ones, but small ones can be far off, and in four salts with nearly degenerate d orbitals Fe's Mössbauer splittings were mostly 1.6 to 3 times too large."}, "notes": ["The gradients are for atoms at rest. Vzz is the tensor's principal value of largest size. A coupling is the size of eQVzz/h, for the isotope's tabulated quadrupole moment Q (Stone, IAEA, INDC(NDS)-0833, 2021). A site's number counts its element's sites in the structure's order.", "Spin–orbit coupling is left out, which can move the gradients at and beside Pu. In our tests it moved some heavy elements' by next to nothing, and Bi's in Bi₂Se₃ by over half.", "Any hyperfine field from the 4f moments of Tm is left out.", "The remaining notes are on the crystal's structure and ground state.", "Tm is calculated as trivalent, with its 4f electrons held in the core, so their moment and levels are left out. Its PAW file is pslibrary's, regenerated with an added f projector that was set by agreement with VASP.", "Tm's empty 4f level may really lie below the conduction band, and narrow the gap.", "A partly filled 5f shell has several states in r²SCAN, and a calculation can end in one that is up to 0.1 eV per atom above the lowest, with another gap and another ranking of the magnetic orders.", "r²SCAN puts the filled 5f levels of plutonium too high and the empty ones too low, so the real gap may be much wider than r²SCAN's.", "The ground state's values with spin–orbit coupling are our DFT code's without it, plus the changes that VASP finds in r²SCAN, since our DFT code can't add it with our PAW files that hold 4f electrons in the core.", "r²SCAN+rVV10 can choose the wrong magnetic order, or give one to a crystal that really has none."], "caution": "Some of these results are doubtful; see the notes after them.", "structure": {"cell": {"a": 7.932, "c": 24.352}, "sites": [["Cs", "9d", 0.5, 0, 0.5], ["Tm", "9e", 0.5, 0, 0], ["Pu", "3a", 0, 0, 0], ["S", "6c", 0, 0, 0.2739], ["S", "18h", 0.1664, 0.8336, 0.0593]], "relaxed_in": "r²SCAN+rVV10", "starting_structure": "a calculated one from the Alexandria database"}, "values": {"sites": {"Cs": {"Vzz_1e21_V_per_m2": -16.0, "asymmetry": 0.48, "isotope": "133Cs", "quadrupole_coupling_size_MHz": 1.32, "highest_NQR_line_MHz": 0.277}, "Tm": {"Vzz_1e21_V_per_m2": null}, "Pu": {"Vzz_1e21_V_per_m2": null}, "S1": {"Vzz_1e21_V_per_m2": -0.177, "asymmetry": 0.63, "Vzz_axis": "at 54° to its shortest bond (to Tm)", "isotope": "33S", "quadrupole_coupling_size_MHz": 0.298, "highest_NQR_line_MHz": 0.158}, "S2": {"Vzz_1e21_V_per_m2": 1.28, "asymmetry": 0.22, "isotope": "33S", "quadrupole_coupling_size_MHz": 2.14, "highest_NQR_line_MHz": 1.08}}}, "ground_state": {"method": "r²SCAN+rVV10", "program": "our DFT code", "energy_above_hull_meV_per_atom": 5, "magnetic_order_without_4f_moments": "ferromagnetic", "kind_of_order_is_decided_in_this_method": false}, "notes_on_the_results": {"notes": ["In 10²¹ V/m², Vzz comes out as +5.12 (asymmetry 0.24) at Tm. That isn't given as a value, since the 4f electrons are frozen as a round shell, which leaves out their own gradient.", "In 10²¹ V/m², Vzz comes out as +20.7 (asymmetry 0.91) at Pu. That isn't given as a value, since the f shell may be partly filled, and this calculation can't be relied on for which of its orbitals are filled.", "By Löwdin's projections, S1's p orbital along the axis of Vzz holds 1.58 electrons, and the two across it 1.60 each on average; S2's p orbital along the axis of Vzz holds 1.54 electrons, and the two across it 1.57 each on average. These counts move charge from anions to cations, so they compare only between sites with like neighbours, and to about 0.03 electron. In our tests an imbalance of under 0.2 electron followed the gradient poorly.", "The gradients are those of the magnetic state, whose order, uneven filling of the orbitals or slight distortion can give a site a gradient or an asymmetry that the structure's symmetry forbids. Where it makes a site's atoms differ, the largest is given. Vzz runs from −0.71 to +1.28 at S2 and from +4.87 to +5.12 at Tm. An NQR line leaves out the hyperfine field of that order, which would split it.", "Where the asymmetry is near 1, Vzz's sign and axis say little.", "The remaining notes are on the crystal's structure and ground state.", "The ground state's moments on plutonium are the spins alone, without the orbital moments that spin–orbit coupling brings. The real moments on plutonium, and their order, may be quite different, or they may vanish.", "The magnetic order is undecided, since the lowest states are too close to rank with confidence.", "The gap depends on the order: in r²SCAN+rVV10 and on the same k-points, another state, with opposed spins and no net moment, has a gap that is 0.14 eV wider.", "The ground state's band edges weren't searched for again with spin–orbit coupling, so its gap with that may be too wide."]}, "run_times": {"this_property": ["Our DFT code, r²SCAN+rVV10 single point with electric field gradients (30 atoms, 48 k-points, spin-polarised): 87 s on 16 vCPUs (AMD EPYC).", "Our DFT code, r²SCAN+rVV10 single point (30 atoms, 48 k-points, spin-polarised): 1.7 min on 16 vCPUs (AMD EPYC).", "Together these used 50 vCPU-minutes."]}}